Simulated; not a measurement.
{"material": "amorphous Al₅₄Ba₂₅Si₁₆Sr₅ oxynitride with 12% N", "nominal_atomic_percent": {"Al": 22.99, "Ba": 10.64, "N": 6.89, "O": 50.54, "Si": 6.81, "Sr": 2.13}, "how_its_cells_were_made": "The learned potential PET-MAD-S 1.6 cooled 6 melts of about 100 atoms (starting temperature 3500 to 4300 K) at 77 to 94 K/ps, with its pressure corrected to DFT's, to 45% of their starting temperature, and then to 300 K in a few ps. VASP, in r²SCAN+rVV10 without spin, then relaxed each glass's atoms and volume at 0 K. Springs kept the hot anions from pairing. So fast a quench leaves more disorder than a real glass has, and the composition may really crystallise or unmix.", "cell": "Number 2 of 6. One cell's values scatter about the glass's.", "atoms_in_the_cell": {"Al": 23, "Ba": 10, "N": 7, "O": 50, "Si": 7, "Sr": 2}, "structure": {"method": "A learned potential's quench, last relaxed in r²SCAN+rVV10 by our DFT code.", "cubic_cell_side_angstrom": 11.307, "positions_angstrom": {"Al": [[8.53, 1.11, 11.05], [0.01, 0.99, 9.51], [1.12, 1.27, 0.89], [0.55, 3.19, 7.43], [10.67, 3.21, 0.49], [1.36, 10.02, 10.92], [1.54, 1.67, 4.84], [4.49, 3.35, 7.84], [7.03, 7.87, 9.87], [6.78, 6.31, 4.78], [5.78, 1.28, 9.58], [10.18, 1.8, 2.86], [0.13, 4.77, 10.0], [1.85, 9.96, 4.62], [4.7, 9.81, 3.35], [7.16, 10.31, 7.78], [7.17, 9.25, 5.36], [6.62, 10.18, 10.77], [11.06, 3.6, 5.08], [2.53, 7.42, 5.85], [3.86, 1.57, 2.38], [9.1, 5.74, 9.98], [3.92, 11.18, 0.44]], "Ba": [[3.92, 7.5, 10.94], [8.38, 2.68, 7.93], [7.7, 7.87, 2.02], [3.21, 3.74, 11.04], [3.74, 11.28, 7.26], [0.59, 6.73, 2.07], [7.15, 0.77, 2.84], [4.07, 4.02, 4.66], [10.05, 6.58, 6.61], [10.8, 10.53, 6.81]], "N": [[5.88, 6.98, 8.69], [5.19, 11.19, 10.5], [2.92, 1.38, 0.83], [0.26, 10.94, 0.78], [10.7, 6.31, 9.42], [7.6, 9.49, 9.3], [1.28, 4.19, 8.72]], "O": [[9.86, 0.06, 2.88], [3.58, 9.94, 4.63], [7.2, 2.06, 10.35], [0.55, 4.68, 0.41], [11.22, 8.52, 8.19], [7.87, 10.94, 0.5], [8.87, 2.9, 3.51], [11.11, 1.96, 4.41], [5.67, 6.46, 6.07], [3.41, 6.0, 1.82], [8.01, 5.33, 8.69], [0.83, 9.95, 3.23], [7.91, 4.98, 4.78], [1.07, 10.92, 9.43], [10.39, 3.94, 6.66], [1.39, 3.2, 5.81], [2.81, 1.93, 3.72], [0.22, 2.44, 1.91], [3.68, 4.93, 8.01], [9.2, 2.18, 1.01], [3.19, 6.77, 4.32], [4.42, 2.34, 9.24], [1.58, 0.12, 5.6], [9.61, 0.62, 9.75], [11.27, 1.64, 7.89], [6.19, 8.53, 0.02], [1.66, 6.03, 6.59], [4.52, 8.31, 2.48], [1.27, 8.59, 5.55], [2.95, 9.75, 0.18], [6.37, 9.9, 3.95], [7.84, 7.71, 4.86], [4.12, 2.38, 6.47], [8.19, 10.32, 6.32], [5.26, 2.65, 2.37], [10.14, 8.85, 1.84], [4.61, 11.18, 2.22], [0.77, 8.33, 10.72], [6.06, 9.05, 6.82], [6.43, 0.6, 8.01], [10.5, 4.9, 4.04], [9.74, 4.09, 10.43], [3.73, 7.93, 7.06], [8.28, 7.01, 10.82], [5.66, 6.15, 3.38], [2.0, 6.78, 9.08], [6.09, 4.09, 7.83], [0.44, 2.17, 10.74], [8.6, 5.27, 2.19], [5.85, 4.96, 10.4]], "Si": [[6.35, 5.31, 8.89], [10.91, 10.26, 2.2], [4.18, 6.81, 3.0], [8.92, 4.54, 3.58], [2.17, 5.47, 8.03], [0.51, 7.54, 9.3], [5.3, 7.57, 7.19]], "Sr": [[6.96, 3.85, 0.9], [9.73, 9.46, 10.61]]}}, "density": {"method": "The volume that VASP's r²SCAN+rVV10 gave after the learned potential's quench.", "known_error": "It was 4% from the measured density (root mean square) in 45 oxide glasses and dense films.", "g_per_cm3": 3.75}, "thermal_conductivity": {"method": "Calculated by the harmonic theory of Allen and Feldman, in r²SCAN+rVV10 without spin, by our plane-wave PAW DFT code. That relaxed the cell's atoms again at its volume, to 0.003 eV/Å, and found its force constants by perturbation theory, at 500 eV and Γ. They were interpolated to 4×4×4 wavevectors, with the long-ranged forces of the Born charges. A mode's diffusivity sums its couplings to the others by the heat flux, and we gave that sum's delta function a Gaussian's standard deviation of 1.3 meV, which is four spacings of the lower half of the modes. The modes have Bose–Einstein statistics, and the structure is frozen at every temperature. Anharmonicity, the long free paths of sound waves, any electrons' heat and a film's interfaces are left out.", "known_error": "It usually reads low, and it failed its check on films. For about 55 bulk oxide glasses at room temperature, it gave a median 0.8 of the measured value, and 0.65 to 1.1 for eight in ten. About a quarter of those were measured as diffusivities, which we multiplied by our own heat capacities. For 19 oxide and nitride films the median was 0.8 too, but that range was 0.5 to 1.6, and it predicted the changes between one laboratory's films no better than assuming none. In–Zn and In–Ga–Zn oxides read 0.45 to 0.75, and no oxide of Hf or Zr could be checked. Other temperatures are nearly unchecked, and the cold values can be much lower still, as Si₃N₄'s was at 100 K.", "at_300_k_w_per_m_k": 0.664, "along_x_y_and_z_at_300_k_w_per_m_k": [0.657, 0.714, 0.622], "by_temperature_w_per_m_k": {"100 K": 0.326, "150 K": 0.454, "200 K": 0.546, "250 K": 0.614, "300 K": 0.664, "400 K": 0.731, "500 K": 0.771, "600 K": 0.796}}, "dielectric_response": {"method": "Perturbation theory in r²SCAN+rVV10 by our DFT code, on a shifted 2×2×2 mesh, with the ions' part from the harmonic modes at Γ. One soft mode can dominate that part in a cell.", "known_error": "These weren't themselves checked against measurements. In 356 oxide cells both constants were a median 2% above those of a method in VASP, whose static constant erred by about 25% against measured oxides. That one was 1.6 to 1.8 times too high for five of nine films with much La or Zr, and only 0.4 to 0.6 of the four highest measured constants, those of Nb₂O₅, SrTa₂O₆, LaLuO₃ and a bismuth borate.", "electronic_dielectric_constant": 2.92, "static_dielectric_constant": 10.3, "mean_born_charges_e": {"Al": 2.49, "Ba": 2.64, "N": -2.17, "O": -1.89, "Si": 3.02, "Sr": 2.38}}, "run_times": ["r²SCAN+rVV10 relaxation, perturbation theory with a field and Allen–Feldman sums in our DFT code (99 atoms): 479 s on 16 vCPUs (AMD EPYC)."]}